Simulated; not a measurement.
{"formula": "TlHCO2", "space_group": "Pnna", "property": "point defect", "of": {"defect": "interstitial H"}, "method": {"name": "r²SCAN supercell at one k-point, searched from several starting structures in PBEsol, corrected for its size, and set against HSE06's band edges", "program": "VASP 6.6.1, with our DFT code for the band edges and the permittivity, and pydefect 0.10.1 for the correction", "known_error": "Hydrogen's levels were 0.07 eV from measured ones on average in eight semiconductors, though in wide gaps it came out deep where a shallow state is also seen; formation energies were 0.5 eV off for Schottky and Frenkel pairs, nearly all in halides, and a like calculation of neutral oxygen vacancies was 0.8 eV off."}, "notes": ["Charges from +1 to −1 were calculated, in a supercell of 80 atoms whose images lie 11.6 Å apart. There, at one mean-value k-point, away from Γ, VASP relaxed 13 defect structures with PBEsol, and then, with r²SCAN, the best at each charge that the defect held. A relaxation stops, often at its first step in the second functional, once it is predicted to gain under 4 meV more in the first or 8 meV in the second, and that gain is counted. One that runs out of steps may have up to 50 meV left. The size correction (after Kumagai and Oba) uses a static permittivity of 7 to 23 by axis.", "Only its likeliest places were calculated, so a lower one may have been missed. Only the nearest neighbours are listed, so longer bonds may be left out. In such a compound of Tl, HSE06's gap may be too wide as well as too narrow, and the levels' depths err with it. The edges' error also passes into the formation energies of charged states, and of those with a shallow or localised carrier.", "The remaining notes are on the crystal's structure and ground state.", "The gap in r²SCAN is typically 20 to 30% too narrow, by our tests.", "With spin–orbit coupling a gap in r²SCAN is usually too narrow, so it needn't be nearer the real one than the gap without."], "caution": "Some of these results are doubtful; see the notes after them.", "values": {"host_band_gap_eV": 4.41, "stable_charges": [1, -1], "transition_levels": [{"charges": "+1/-1", "above_valence_band_eV": 2.52, "below_conduction_band_eV": 1.89}], "formation_energy_with_fermi_level_at_valence_band_top_eV": {"+1": -1.29, "-1": 3.76}, "formation_energy_with_fermi_level_in_mid_gap_eV": 0.92, "growth_for_these_energies": {"chemical_potentials_from_elements_at_0_K_eV": {"H": -0.47}, "in_equilibrium_with": ["the phases into which the crystal would decompose, in its place", "elemental C", "solid H₂O from the Materials Project", "solid Tl₂CO₃ from the Materials Project", "solid TlHCO₃ (structure by analogy)"]}}, "structure": {"cell": {"a": 6.759, "b": 7.926, "c": 5.814}, "sites": [["Tl", "4c", 0.25, 0, 0.2364], ["H", "4d", 0.6659, 0.25, 0.25], ["C", "4d", 0.8296, 0.25, 0.25], ["O", "8e", 0.0842, 0.6702, 0.592]], "relaxed_in": "r²SCAN", "starting_structure": "a calculated one from the Materials Project"}, "ground_state": {"method": "r²SCAN", "program": "our DFT code", "energy_above_hull_meV_per_atom": 106, "magnetic_order": "none"}, "notes_on_the_results": {"notes": ["Aligned by the mean electrostatic potential, HSE06's valence-band top lies 0.42 eV below r²SCAN's, and its conduction-band bottom 0.26 eV above r²SCAN's, whose gap is 3.72 eV with the supercell's settings. These values leave out spin–orbit coupling, which narrows the ground state's gap by 0.26 eV. Unless it is said below, a deep level stays put while those edges move, so its depth changes by that edge's shift.", "The level (+1/−1) takes more than one electron at once (negative U), and there the charge 0 lies 0.26 eV higher with its electron self-trapped (and its self-interaction taken out).", "At a charge of +1, it has 1 O at 1.06 Å, and one O atom has moved 1.1 Å towards it. At a charge of −1, it has 1 C at 1.12 Å.", "By these energies the crystal can't form from H₂ and O₂ at 1000 K and 1 bar (−0.71 eV for H and −1.10 eV for O), so, of the growths that its competing phases allow, the one that needs the least of those gases is taken, whether or not it is the best. These energies put the crystal 106 meV per atom above its competing phases of other formulas, so it is taken as level with them, which narrows the chemical potentials' range or fixes them. From H₂ gas at 1000 K and 1 bar, whatever else that would form, H⁺ costs −1.05 eV with the Fermi level at the valence-band top.", "The following capture's numbers are only for information, and aren't settled, since one of its two states is never stable. At a charge of 0 the defect can capture a hole from the valence-band top, which frees 2.78 eV. The atoms then move, by 6.5 amu^½ Å in mass-weighted distance, and give 1.65 eV to phonons, so the emission peaks at 1.13 eV. Of that relaxation, 0.36 eV is the correction for the cell's size, mostly for the ions' polarisation beyond it. The motion and its forces are only those within the cell. By the forces that set off that motion, the phonons' mean energy is 119 meV, and so the Huang–Rhys factor is 14. That makes the band 1.04 eV wide at half its height in the cold, and 1.05 eV at 300 K. The two states' parabolas cross 0.19 eV up, which is the classical barrier to capture without light. Any error in HSE06's gap passes into these energies. This capture is at the level (+1/0), 2.78 eV above the valence-band top and 1.63 eV below the conduction-band bottom. That isn't among the levels above, since the state at a charge of 0 misses being stable by 0.26 eV where it comes nearest. In that state the electron traps itself. 44% of its orbital is on one C, with 42% in all on two O nearby. The C's 2 bonds to O, of 1.23 to 1.31 Å, lengthen by between 0.08 and 0.11 Å. The C moves 0.24 Å relative to those neighbours.", "At a charge of −1 at least one starting structure didn't settle, or rearranged the whole cell, and is left out.", "With the Fermi level at the valence-band top, the formation energy is 1.49 eV at a charge of 0. By these runs that charge is never stable.", "Steam and hydrogen's other gaseous compounds are counted only as solids at 0 K, so in a crystal that hydrogen reduces easily the true formation energy is higher. With the Fermi level less than 1.29 eV above the valence-band top, or less than 0.65 eV below the conduction-band bottom, its energy is below zero, so it would form until it had pushed the Fermi level back. No growth is in equilibrium with so unstable a crystal. Its own atoms' chemical potentials are on average 0.11 eV higher than those that are used, and one element's may be many times that, which would shift the formation energies, but not the levels.", "The remaining notes are on the crystal's structure and ground state.", "The crystal's relaxation began in space group Pna2_1 with 20 atoms in the primitive cell, and ended within 0.03 Å of the higher symmetry of space group Pnna."]}, "run_times": {"this_property": ["Our DFT code, r²SCAN single point, 2 runs (20 atoms): 9 s (36 k-points) and 17 s (120 k-points) on 4 vCPUs (AMD EPYC).", "Our DFT code, HSE06 single point (20 atoms, 24 k-points): 33 s on 16 vCPUs (AMD EPYC).", "Our DFT code, r²SCAN single point with band energies (20 atoms, 64 k-points, bands at 4 k-points): 13 s on 4 vCPUs (AMD EPYC).", "Our DFT code, r²SCAN DFPT Γ-point phonons, permittivity and Born charges with their ground state (20 atoms, 36 k-points, further k-points of its own for the field's response): 43 s on 16 vCPUs (AMD EPYC).", "pydefect, finite-size charge corrections, 20 runs: 2 to 3 s each on 4 vCPUs (AMD EPYC), summing to 49 s.", "Its runs, timed or not, include those on the perfect crystal, and any on an element, but not those behind its hull of competing phases."]}}